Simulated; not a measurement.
{"material": "amorphous As₃₉Sb₂₄Se₃₇", "nominal_atomic_percent": {"As": 39.0, "Sb": 24.0, "Se": 37.0}, "how_its_cells_were_made": "A learned potential (a NEP) cooled 6 melts of about 100 atoms (starting temperature 1200 K) at 0.7 K/ps, under 0.3 GPa, and another, PET-MAD, annealed them. VASP, in r²SCAN+rVV10 without spin, then relaxed each glass's atoms and volume at 0 K. The melts were cooled under a load, which was chosen to bring six trial glasses near their measured densities. So fast a quench leaves more disorder than a real glass has, and the composition may really crystallise or unmix.", "cell": "Number 5 of 6. One cell's values scatter about the glass's.", "atoms_in_the_cell": {"As": 38, "Sb": 24, "Se": 36}, "structure": {"method": "A learned potential's quench, last relaxed in r²SCAN+rVV10 by our DFT code.", "cubic_cell_side_angstrom": 14.143, "positions_angstrom": {"As": [[3.95, 12.96, 2.37], [11.95, 0.91, 3.0], [9.41, 1.7, 5.12], [11.52, 12.8, 5.5], [1.71, 11.16, 6.65], [8.43, 10.44, 13.48], [0.5, 13.36, 6.54], [5.31, 12.16, 13.24], [9.52, 0.25, 3.14], [5.24, 3.94, 12.49], [7.73, 7.41, 11.56], [10.43, 9.08, 13.91], [10.8, 0.61, 6.86], [1.42, 10.9, 4.14], [11.37, 5.78, 4.42], [8.14, 9.82, 11.12], [6.71, 4.93, 0.13], [12.93, 12.81, 3.36], [5.24, 0.39, 12.4], [6.2, 12.99, 1.31], [8.84, 4.47, 13.1], [0.12, 8.82, 8.69], [14.1, 13.34, 0.43], [1.03, 13.38, 4.09], [8.0, 12.3, 6.15], [4.03, 11.99, 6.2], [9.53, 12.86, 8.0], [5.76, 1.19, 0.53], [2.33, 0.64, 7.38], [3.07, 12.01, 0.18], [2.12, 0.0, 13.55], [3.34, 1.5, 1.07], [3.89, 10.96, 3.87], [4.22, 6.2, 12.17], [1.5, 1.21, 9.67], [12.43, 1.04, 0.51], [6.11, 7.23, 13.44], [9.55, 12.17, 4.22]], "Sb": [[5.59, 7.08, 10.01], [13.97, 12.53, 11.87], [12.47, 3.06, 8.4], [5.25, 6.82, 2.77], [5.13, 10.93, 9.82], [7.02, 10.05, 3.93], [9.13, 5.32, 9.17], [7.38, 6.16, 5.93], [7.19, 0.71, 6.22], [10.9, 5.48, 0.45], [4.67, 5.55, 6.89], [10.42, 9.17, 9.84], [0.68, 7.71, 4.95], [0.16, 3.28, 12.5], [10.63, 1.46, 11.94], [0.81, 9.84, 0.79], [7.56, 13.83, 11.23], [10.18, 12.47, 13.62], [1.22, 6.12, 1.13], [11.17, 8.42, 3.56], [1.58, 3.01, 6.3], [1.98, 9.2, 10.66], [13.4, 6.53, 9.84], [4.48, 3.03, 3.9]], "Se": [[2.61, 11.68, 10.09], [5.37, 8.25, 4.94], [5.97, 13.3, 9.22], [3.35, 5.67, 4.55], [9.36, 7.46, 1.21], [13.75, 5.43, 4.18], [5.01, 10.06, 7.39], [9.03, 8.76, 5.03], [12.66, 8.87, 5.74], [1.98, 2.27, 3.87], [0.53, 5.83, 12.73], [1.57, 7.32, 7.45], [5.69, 0.53, 4.13], [7.14, 5.17, 3.56], [2.81, 8.2, 0.75], [8.8, 7.75, 8.28], [6.46, 4.76, 9.37], [13.4, 7.82, 1.45], [13.74, 3.01, 0.93], [11.46, 11.91, 11.43], [9.04, 2.21, 13.91], [11.8, 3.75, 11.62], [4.76, 3.0, 6.49], [6.52, 9.11, 1.64], [13.47, 0.2, 9.88], [11.36, 11.39, 7.46], [8.89, 4.13, 6.87], [3.28, 3.59, 13.94], [12.05, 5.63, 7.83], [10.55, 4.27, 2.73], [13.19, 2.33, 6.02], [0.77, 3.53, 9.38], [8.69, 1.77, 10.11], [11.34, 7.26, 11.3], [11.32, 10.85, 1.2], [0.03, 9.55, 12.36]]}}, "density": {"method": "The volume that VASP's r²SCAN+rVV10 gave after the learned potential's quench.", "known_error": "It was about 4% under the measured density in 32 chalcogenide glasses and films.", "g_per_cm3": 5.06}, "thermal_conductivity": {"method": "Calculated by the harmonic theory of Allen and Feldman, in r²SCAN+rVV10 without spin, by our plane-wave PAW DFT code. That relaxed the cell's atoms again at its volume, to 0.003 eV/Å, and found its force constants by perturbation theory, at 300 eV and Γ. They were interpolated to 4×4×4 wavevectors, with the long-ranged forces of the Born charges. A mode's diffusivity sums its couplings to the others by the heat flux, and we gave that sum's delta function a Gaussian's standard deviation of 0.38 meV, which is four spacings of the lower half of the modes. The modes have Bose–Einstein statistics, and the structure is frozen at every temperature. Anharmonicity, the long free paths of sound waves, any electrons' heat and a film's interfaces are left out.", "known_error": "It usually reads low, and it failed its check on changes. For about 35 chalcogenide glasses and films at room temperature, it gave a median of about 0.75 of the measured value, and 0.6 to 1.15 for eight in ten. Most bulk selenides read about 0.7, as did Ge₂Sb₂Te₅, the best-measured film, while one laboratory's films and two Te-rich glasses mostly read high. It followed the changes among bulk Ge–Ga–Se glasses, but among like tellurides it did worse than assuming none. Other temperatures are unchecked, and many such glasses soften or crystallise below 600 K.", "at_300_k_w_per_m_k": 0.156, "along_x_y_and_z_at_300_k_w_per_m_k": [0.162, 0.152, 0.153], "by_temperature_w_per_m_k": {"100 K": 0.141, "150 K": 0.149, "200 K": 0.153, "250 K": 0.155, "300 K": 0.156, "400 K": 0.157, "500 K": 0.157, "600 K": 0.157}}, "dielectric_response": {"method": "Perturbation theory in r²SCAN+rVV10 by our DFT code, on one shifted k-point, with the ions' part from the harmonic modes at Γ. One soft mode can dominate that part in a cell.", "known_error": "These weren't checked against measurements, and defect levels in a quenched cell's gap can inflate them. In 99 chalcogenide cells the electronic constant was a median 6% above that of a method in VASP, and the static one 9%. In this cell, the program warned that the k-points may be too few for this response.", "electronic_dielectric_constant": 12.9, "static_dielectric_constant": 20.0, "mean_born_charges_e": {"As": 0.16, "Sb": 2.57, "Se": -1.89}}, "run_times": ["r²SCAN+rVV10 relaxation, perturbation theory with a field and Allen–Feldman sums in our DFT code (98 atoms): 1,021 s on 16 vCPUs (AMD EPYC)."]}